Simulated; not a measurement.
{"formula": "SrSeO3", "space_group": "P2_1/c", "property": "point defect", "of": {"defect": "S on O's site", "site": ["O", "4e", 0.3539, -0.0628, 0.7657]}, "method": {"name": "r²SCAN+rVV10 supercell at one k-point, searched from several starting structures in PBEsol, relaxed in VASP, given its energies by single points in our DFT code, corrected for its size, and set against HSE06's band edges", "program": "VASP 6.6.1 for the supercells' structures, with our DFT code for their energies, our DFT code for the band edges and the permittivity, and pydefect 0.10.1 for the correction", "known_error": "This sort of defect wasn't checked systematically, but donors' levels deeper than 0.1 eV were 0.4 eV from measured ones on average, and anion vacancies' 0.6 eV, and localised holes were up to 0.8 eV too deep; formation energies were 0.5 eV off for Schottky and Frenkel pairs, nearly all in halides, and a like calculation of neutral oxygen vacancies was 0.8 eV off. All those tests but the oxygen vacancies' had VASP's energies for the supercells, and not our DFT code's. The cells weren't relaxed again in our DFT code, which would usually change the energies only slightly."}, "notes": ["Charges from +4 to −2 were calculated, in a supercell of 80 atoms whose images lie 11.4 Å apart. There, at one mean-value k-point, away from Γ, VASP relaxed 25 defect structures with PBEsol, and then, with r²SCAN+rVV10, the best at each charge that the defect held. A relaxation stops, often at its first step in the second functional, once it is predicted to gain under 4 meV more in the first or 8 meV in the second, and that gain is counted. One that runs out of steps may have up to 50 meV left. The size correction (after Kumagai and Oba) uses a static permittivity of 9.1 to 16.7 by axis. Of three sites it is on the one that is lowest at a charge of 0, by 0.82 and 1.16 eV in PBEsol. Its other charges were started only there, and on another site its levels may differ.", "O₂ is taken as no richer than at 1000 K and 1 bar, and all else is at 0 K.", "The remaining notes are on the crystal's structure and ground state.", "The gap in r²SCAN+rVV10 is typically 20 to 30% too narrow, by our tests."], "caution": "Some of these results are doubtful; see the notes after them.", "values": {"host_band_gap_eV": 5.89, "stable_charges": [4, 1, 0], "further_charges_may_be_stable": true, "transition_levels": [{"charges": "+4/+1", "above_valence_band_eV": null, "below_conduction_band_eV": null}, {"charges": "+1/0", "above_valence_band_eV": 1.05, "below_conduction_band_eV": 4.84, "kind": "hole localised at the defect"}], "formation_energy_with_fermi_level_at_valence_band_top_eV": {"+4": null, "+3": 1.64, "+2": 2.13, "+1": 2.24, "0": 3.29}, "formation_energy_with_fermi_level_in_mid_gap_eV": 3.29, "growth_for_these_energies": {"favours_the_defect": "most", "chemical_potentials_from_elements_at_0_K_eV": {"S": -2.91, "O": -1.81}, "in_equilibrium_with": ["elemental Se", "solid SrSe from the Materials Project", "solid SrSO₄ from the Materials Project"]}, "unpaired_electrons": {"+4": null, "+1": 1, "0": 0}}, "structure": {"cell": {"a": 5.706, "b": 6.486, "c": 8.132, "beta": 95.38}, "sites": [["Sr", "4e", 0.1454, 0.215, 0.1746], ["Se", "4e", 0.3424, 0.6927, 0.0823], ["O", "4e", 0.0966, 0.6584, 0.5973], ["O", "4e", 0.3539, -0.0628, 0.7657], ["O", "4e", 0.2296, 0.5087, 0.9479]], "relaxed_in": "r²SCAN+rVV10", "starting_structure": "a calculated one from the Alexandria database"}, "ground_state": {"method": "r²SCAN+rVV10", "program": "our DFT code", "energy_above_hull_meV_per_atom": 71, "magnetic_order": "none"}, "notes_on_the_results": {"notes": ["Aligned by the mean electrostatic potential, HSE06's valence-band top lies 0.63 eV below r²SCAN+rVV10's, and its conduction-band bottom 0.45 eV above r²SCAN+rVV10's, whose gap is 4.81 eV with the supercell's settings. Unless it is said below, a deep level stays put while those edges move, so its depth changes by that edge's shift.", "The formation energies and levels are from single points in our DFT code with r²SCAN+rVV10, at the same k-point, on the structures that VASP relaxed: the perfect cell's and the defect's at charges of +4, +3, +2, +1, 0, −1 and −2, and also as the trapped hole distorts it. The elements' energies are our DFT code's too, as the chemical potentials are. The structures, the spins, the orbitals that decide which states count and the relaxation that follows a capture are VASP's. So are r²SCAN's own gap and band edges above, and the energy by which the perfect crystal traps a carrier, which therefore compares only roughly with the energies here.", "The level (+4/+1) isn't settled, since if the localised hole comes out too deep, it comes out too near the valence band. At the level (+1/0) the hole is localised on and around one S (one with 1 Se and 3 Sr neighbours). Its energy is taken from the orbital that it empties, in the distorted cell with that orbital filled, since r²SCAN would spread it out, and moves with the valence-band top from r²SCAN to HSE06. In our tests holes that spread this far over their neighbours came out 0.2 to 0.3 eV too deep in a cell of the usual size.", "At a charge of 0, it has 3 Se at 2.19 to 3.04 Å and 2 Sr at 2.95 to 3.06 Å, where O had 3 Se at 1.71 to 3.15 Å and 2 Sr at 2.62 to 3.02 Å, and lies 0.4 Å off the site. At a charge of −2, it has 3 Se at 2.73 to 3.13 Å, 4 Sr at 2.84 to 3.00 Å and 4 O at 3.03 to 3.32 Å, where O had 1 Se at 1.71 Å, 3 Sr at 2.62 to 3.10 Å and 2 O at 3.23 to 3.26 Å, and lies 1.0 Å off the site. At a charge of +4, it has 1 O at 1.56 Å, where O had 1 Se at 1.71 Å (of which 1 Se is now 3.88 Å away), and lies 1.5 Å off the site, and one O atom has moved 2.7 Å towards the defect's site. At a charge of +1 the defect has the localised hole. 28% of its orbital is on one S, with 20% on one Se and 32% in all on three O, up to 4.4 Å away. The S's bond to Se, of 2.19 Å, lengthens by 0.09 Å, and its 3 bonds to Sr, of 2.95 to 3.24 Å, lengthen by between 0.03 and 0.21 Å.", "At a charge of +2 it or the atoms near it can rearrange, but the best such structure that was found didn't come out stable: it has 1 O at 1.67 Å, where O had 1 Se at 1.71 Å (of which 1 Se is now 2.21 Å away), and lies 0.5 Å off the site, and 2 O atoms have moved 0.6 to 0.9 Å off their sites.", "The following capture's numbers are only for information, and aren't settled, since the energy of one of its two charges isn't. At a charge of −2 the defect can capture a hole from the valence-band top, which frees 3.92 eV. The atoms then move, by 6.5 amu^½ Å in mass-weighted distance, and give 1.32 eV to phonons, so the emission peaks at 2.59 eV. Of that relaxation, 0.37 eV is the correction for the cell's size, mostly for the ions' polarisation beyond it. The motion and its forces are only those within the cell. By the forces that set off that motion, the phonons' mean energy is 40 meV, and so the Huang–Rhys factor is 33. That makes the band 0.54 eV wide at half its height in the cold, and 0.67 eV at 300 K. The two states' parabolas cross 1.3 eV up, which is the classical barrier to capture without light. Any error in HSE06's gap passes into these energies. This capture is at the level (−1/−2), 3.92 eV above the valence-band top and 1.97 eV below the conduction-band bottom. That isn't among the levels above, since the state at a charge of −1 misses being stable by 0.13 eV where it comes nearest. In that state, with one unpaired electron and 77% of the atoms' spin on one Se and one S, it has 3 Se at 2.69 to 2.92 Å, 4 Sr at 2.87 to 3.25 Å and 4 O at 3.09 to 3.27 Å, where O had 2 Se at 1.71 to 3.03 Å, 3 Sr at 2.62 to 3.10 Å and 4 O at 2.63 to 3.25 Å, and lies 0.7 Å off the site.", "At a charge of −2, but for the move of the conduction-band bottom to HSE06's, electrons are bound hardly more deeply than in the perfect crystal, if at all, and may lie on the host. So that charge isn't counted. By this method a hole also traps itself in the perfect crystal, by 0.68 eV, so no more than the rest of its depth binds it to the defect. Whether a charge more negative than 0 is stable isn't known, since that turns on an energy that this method can't give.", "These numbers aren't settled, and are only for information. With the Fermi level at the valence-band top, the formation energy came out at 7.47 eV at a charge of −1 and 11.39 eV at −2.", "The size correction reaches 2.4 eV, so the energy at a charge of +4 and +3 is less sure. No charge more positive than +4 was calculated, though it may reach one, so a level may be missing, and the formation energy too high. An electron that might trap itself beside it wasn't sought. Only the nearest neighbours are listed, so longer bonds may be left out. HSE06 often makes so wide a gap too narrow, by a few tenths of an eV or, in the widest, by over 2 eV, so levels may lie further from one edge or both than is given, and one just inside the true gap may be missed. The edges' error also passes into the formation energies of charged states, and of those with a shallow or localised carrier.", "At one or more charges, the potentials at the distant atoms, on which the correction for the supercell's size is aligned, disagree among themselves. So that correction is unusually uncertain there, and the values that it's likeliest to spoil aren't given.", "With two or more holes, this defect may have a lower structure than the search found, since the atoms around it can then bond or move in more ways than were tried. So the values that this is likeliest to change aren't given, and the others are for the structures that were found.", "The remaining notes are on the crystal's structure and ground state.", "The crystal's relaxation moved far from the starting structure.", "The crystal's strongest bonds, judged by their lengths, formed layers before its relaxation, and now form a three-dimensional network.", "The crystal lies 71 meV per atom above another structure of this formula, a measured one (COD 2213989) in space group P2_1/m."]}, "run_times": {"this_property": ["Our DFT code, r²SCAN single point (20 atoms, 36 k-points): 25 s on 4 vCPUs (Intel Xeon).", "Our DFT code, r²SCAN single point (20 atoms, 126 k-points): 17 s on 16 vCPUs (Intel Xeon).", "Our DFT code, r²SCAN single point with band energies (20 atoms, 36 k-points, bands at 94 k-points): 16 s on 16 vCPUs (Intel Xeon).", "Our DFT code, r²SCAN single point with band energies, 2 runs (20 atoms): 23 s (60 k-points, bands at 4 k-points) and 28 s (36 k-points, bands at 10 k-points) on 4 vCPUs (Intel Xeon).", "Our DFT code, HSE06 single point (20 atoms, 24 k-points): 51 s on 16 vCPUs (Intel Xeon).", "Our DFT code, r²SCAN DFPT Γ-point phonons, permittivity and Born charges with their ground state (20 atoms, 36 k-points, further k-points of its own for the field's response): 45 s on 16 vCPUs (Intel Xeon).", "pydefect, finite-size charge corrections, 35 runs: 1 to 4 s each on 4 vCPUs, summing to 72 s.", "Our DFT code, r²SCAN+rVV10 single point, 9 runs (80 atoms, 1 k-point): from 21 s (charged cell) to 2.3 min (spin-polarised, charged cell) on 4 vCPUs (Intel Xeon), summing to 9.5 min.", "Our DFT code, r²SCAN+rVV10 single point with band energies, 2 runs (20 atoms, 60 k-points): 36 s (bands at 14 k-points) and 40 s (bands at 4 k-points) on 4 vCPUs (Intel Xeon).", "Its runs, timed or not, include those on the perfect crystal, and any on an element, but not those behind its hull of competing phases."]}}